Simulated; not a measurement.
{"material": "amorphous Hf₅₀Si₃₀Zr₁₃La₇ oxide", "family": "amorphous high-κ oxides", "design": {"base": "Hf", "second": "La", "second_percent": 7, "third": "Zr", "third_percent": 13, "fourth": "Si", "fourth_percent": 30, "nitrogen": 0}, "nominal_atomic_percent": {"Hf": 16.86, "La": 2.36, "O": 66.27, "Si": 10.12, "Zr": 4.38}, "method": "One cell of this glass, which learned potentials quenched from the melt and DFT then relaxed. One cell's values scatter about the glass's. Springs kept the hot anions from pairing. So fast a quench leaves more disorder than a real glass has, and the composition may really crystallise or unmix. VASP then calculated the cells in r²SCAN+rVV10 at one k-point, without spin. A cell counts as relaxed if no force is over 0.15 eV/Å. A learned potential proposes how the ions follow a strain or a field, and directions in which it slides are pinned. That can leave one cell's modulus a fifth too high. The moduli are Voigt's averages, an upper bound. Neighbours are counted within 1.32 times the cation's usual distance to its three nearest anions, and their means are over the cations. The mean bond length averages each kind of bond's median. The formation energy is from the elements' crystals and molecules, whose runs had their own cutoff and k-meshes, with no correction. The electrons' responses are plain r²SCAN's. The spectrum is of independent electrons on a finer mesh, with the empty bands raised by HSE06's shift. Tauc's line is fitted where α is 30,000 to 200,000 per cm, and no gap is given where it ends well below the cells' lowest transitions. The index is at 633 nm, from ε∞ in a finite field, with that spectrum's dispersion.", "check_against_measurements": {"summary": "Against measurements on dense films and bulk glasses of oxides and oxynitrides, this method's mean error, and its root-mean-square error in a change, were: density 1% low and 5% (45 cases); Young's modulus 18% low and 21% (29 cases); index 1% high and 3% (34 cases); dielectric constant κ 3% low and 37% (76 cases); Tauc gap 13% low and 23% (31 cases, and 1 with no value). Over amorphous materials of all sorts, they were 1% high and 2% for 50 bond lengths, and 1% high and 13% for 53 coordination numbers. No formation energy or thermal conductivity was compared.", "properties": {"density": {"bar": "met", "least_change_taken_as_resolved": "12%"}, "Young's modulus": {"bar": "missed, with an error in a change of 21% (23% among films), against a bar of 11% and 64% for predicting no change", "least_change_taken_as_resolved": "26%"}, "refractive index": {"bar": "missed, with an error in a change of 4.1% among films, against a bar of 3.5% and 19% for predicting no change", "least_change_taken_as_resolved": "7%"}, "dielectric constant κ": {"bar": "missed, with an error in a change of 37% (45% among films), against a bar of 15% and 90% for predicting no change", "least_change_taken_as_resolved": "57%"}, "Tauc gap": {"bar": "missed, with an error in a change of 23%, against a bar of 9% and 39% for predicting no change", "least_change_taken_as_resolved": "26%"}, "mean bond length": {"bar": "missed, with an error in a change of 2.7% among films, against a bar of 2% and 22% for predicting no change", "least_change_taken_as_resolved": "4%"}, "mean coordination number": {"bar": "missed, with an error in a change of 13% (15% among films), against a bar of 10% and 69% for predicting no change", "least_change_taken_as_resolved": "17%"}}}, "atoms_in_the_cell": {"Hf": 17, "La": 2, "O": 67, "Si": 10, "Zr": 5}, "density_g_per_cm3": 6.565, "youngs_modulus_gpa": 119.07, "mean_coordination": 5.765, "mean_bond_length_angstrom": 2.055, "formation_energy_ev_per_atom": -3.468, "static_dielectric_constant": 13.734, "refractive_index": 1.932, "tauc_gap_ev": 5.462, "bulk_modulus_gpa": 99.608, "shear_modulus_gpa": 45.769, "electronic_dielectric_constant": 3.638, "hse06_gap_between_levels_at_gamma_ev": 5.326, "failures": [], "structure_from_the_learned_potential": {"cubic_cell_side_angstrom": 10.945, "positions_angstrom": {"Hf": [[1.798, 0.907, 0.272], [4.27, 9.48, 5.916], [6.824, 0.654, 4.417], [4.991, 9.552, 9.709], [8.368, 6.26, 2.89], [0.619, 7.367, 3.637], [9.108, 8.68, 5.369], [7.906, 4.93, 8.449], [8.189, 3.99, 0.641], [6.469, 1.152, 7.798], [8.334, 9.757, 2.236], [3.354, 9.467, 1.99], [5.292, 4.14, 7.012], [2.985, 1.076, 7.676], [10.112, 2.098, 2.997], [0.461, 4.766, 1.174], [7.775, 7.729, 10.316]], "La": [[10.391, 2.279, 8.703], [4.952, 5.665, 10.841]], "O": [[4.824, 9.921, 0.684], [3.534, 4.834, 6.522], [10.653, 10.457, 4.986], [3.482, 0.769, 1.905], [10.163, 5.799, 4.176], [3.218, 4.657, 9.877], [7.815, 1.331, 6.163], [10.138, 3.057, 4.918], [7.63, 5.758, 10.346], [8.642, 3.549, 9.712], [9.272, 4.273, 7.094], [2.586, 8.491, 6.916], [3.077, 3.098, 3.423], [2.652, 10.842, 5.82], [9.794, 9.465, 7.27], [2.809, 5.098, 1.77], [1.936, 9.927, 0.729], [9.472, 5.426, 1.386], [3.896, 7.468, 1.897], [9.467, 9.386, 9.893], [9.842, 2.969, 1.282], [7.485, 7.242, 4.457], [8.256, 1.913, 3.701], [4.038, 9.993, 3.923], [3.351, 8.251, 9.437], [5.279, 1.7, 3.521], [8.03, 9.982, 4.298], [4.602, 3.237, 1.278], [2.88, 1.143, 9.642], [7.088, 3.12, 7.643], [2.477, 6.719, 3.989], [6.848, 5.246, 1.759], [5.719, 10.932, 6.023], [0.479, 3.852, 3.059], [0.728, 6.595, 1.815], [7.902, 7.968, 1.351], [4.306, 10.407, 7.928], [8.108, 10.837, 0.493], [6.952, 2.591, 1.395], [0.733, 8.568, 8.577], [1.839, 2.902, 1.017], [4.765, 5.375, 3.411], [0.104, 7.999, 5.565], [1.145, 1.036, 3.392], [9.587, 8.196, 3.273], [1.815, 6.271, 8.367], [0.546, 4.612, 10.074], [6.598, 10.771, 2.47], [6.058, 3.392, 5.225], [7.888, 4.513, 3.87], [5.777, 0.747, 9.946], [0.979, 0.526, 7.682], [7.091, 9.562, 9.29], [5.814, 4.986, 8.75], [8.357, 0.83, 8.822], [9.227, 7.145, 8.833], [0.054, 1.159, 10.451], [2.613, 2.379, 5.926], [1.65, 3.65, 7.928], [1.361, 9.292, 3.248], [6.85, 5.587, 6.503], [10.084, 10.912, 2.482], [5.809, 7.702, 10.124], [7.769, 8.051, 6.736], [4.72, 2.232, 7.599], [1.154, 4.704, 5.55], [5.265, 7.752, 5.923]], "Si": [[6.744, 7.113, 5.919], [3.498, 6.214, 2.867], [2.258, 3.898, 6.382], [0.375, 10.542, 3.51], [2.233, 7.821, 8.39], [10.027, 8.537, 8.588], [3.103, 3.457, 1.86], [8.27, 10.579, 9.876], [10.942, 4.413, 4.504], [1.848, 4.828, 9.125]], "Zr": [[5.577, 1.059, 1.093], [0.898, 9.793, 6.575], [3.276, 1.22, 4.037], [8.149, 3.332, 5.671], [6.003, 3.801, 3.15]]}}, "structure_relaxed_by_dft": {"cubic_cell_side_angstrom": 10.901, "positions_angstrom": {"Hf": [[1.756, 0.884, 0.271], [4.253, 9.433, 5.892], [6.788, 0.66, 4.405], [4.977, 9.522, 9.66], [8.322, 6.247, 2.862], [0.613, 7.35, 3.612], [9.065, 8.643, 5.353], [7.902, 4.959, 8.414], [8.162, 3.973, 0.623], [6.464, 1.166, 7.778], [8.294, 9.72, 2.237], [3.329, 9.424, 1.98], [5.276, 4.12, 6.999], [2.979, 1.072, 7.654], [10.062, 2.104, 2.992], [0.466, 4.756, 1.166], [7.754, 7.703, 10.293]], "La": [[10.34, 2.273, 8.597], [4.935, 5.659, 10.809]], "O": [[4.795, 9.898, 0.675], [3.533, 4.83, 6.478], [10.592, 10.419, 4.978], [3.426, 0.753, 1.902], [10.109, 5.8, 4.164], [3.212, 4.606, 9.85], [7.804, 1.329, 6.141], [10.09, 3.044, 4.91], [7.597, 5.74, 10.326], [8.622, 3.55, 9.653], [9.264, 4.273, 7.065], [2.59, 8.442, 6.888], [3.054, 3.095, 3.417], [2.639, 10.793, 5.796], [9.75, 9.418, 7.249], [2.784, 5.081, 1.762], [1.888, 9.863, 0.736], [9.44, 5.415, 1.38], [3.895, 7.435, 1.886], [9.435, 9.31, 9.861], [9.81, 2.965, 1.274], [7.464, 7.229, 4.438], [8.196, 1.932, 3.674], [4.029, 9.952, 3.904], [3.347, 8.195, 9.417], [5.248, 1.692, 3.476], [7.99, 9.954, 4.293], [4.571, 3.204, 1.266], [2.89, 1.086, 9.624], [7.071, 3.122, 7.619], [2.468, 6.697, 3.985], [6.814, 5.216, 1.744], [5.687, 0.0, 6.009], [0.466, 3.859, 3.054], [0.729, 6.604, 1.787], [7.847, 7.924, 1.372], [4.265, 10.343, 7.884], [8.088, 10.771, 0.494], [6.924, 2.573, 1.364], [0.741, 8.516, 8.543], [1.805, 2.882, 1.014], [4.753, 5.344, 3.398], [0.111, 7.969, 5.55], [1.131, 1.055, 3.399], [9.559, 8.189, 3.257], [1.817, 6.22, 8.313], [0.534, 4.591, 10.026], [6.558, 10.734, 2.461], [6.016, 3.348, 5.205], [7.856, 4.503, 3.851], [5.774, 0.746, 9.876], [0.974, 0.53, 7.651], [7.074, 9.522, 9.238], [5.81, 5.017, 8.705], [8.352, 0.825, 8.777], [9.196, 7.07, 8.784], [0.029, 1.139, 10.371], [2.609, 2.366, 5.889], [1.672, 3.604, 7.897], [1.371, 9.274, 3.256], [6.852, 5.531, 6.445], [10.038, 10.882, 2.475], [5.796, 7.689, 10.106], [7.725, 8.003, 6.735], [4.696, 2.232, 7.589], [1.136, 4.697, 5.548], [5.232, 7.695, 5.894]], "Si": [[6.715, 7.07, 5.89], [3.488, 6.188, 2.863], [2.26, 3.888, 6.347], [0.368, 10.513, 3.507], [2.238, 7.769, 8.356], [9.994, 8.467, 8.55], [3.077, 3.438, 1.85], [8.257, 10.531, 9.83], [10.881, 4.412, 4.503], [1.846, 4.789, 9.089]], "Zr": [[5.53, 1.06, 1.091], [0.898, 9.745, 6.551], [3.253, 1.217, 4.033], [8.102, 3.338, 5.653], [5.986, 3.769, 3.128]]}}, "run_times": ["melt and quench on the learned potential PET-MAD-S 1.6 (with VASP's single points, to correct its pressure), 6 runs (98 to 101 atoms): 8,227 to 9,980 s each on 4 vCPUs (AMD EPYC).", "r²SCAN+rVV10 relaxation in VASP, 6 runs (98 to 101 atoms): 385 to 4,914 s each on 16 vCPUs (AMD EPYC, Intel Xeon).", "r²SCAN response to a field in VASP, 4 runs (98 to 101 atoms): 2,502 to 3,749 s each on 16 vCPUs (AMD EPYC).", "r²SCAN+rVV10 force constants in VASP, 4 runs (98 to 101 atoms): 456 to 1,008 s each on 16 vCPUs (AMD EPYC, Intel Xeon).", "r²SCAN+rVV10 elastic constants in VASP, 6 runs (98 to 101 atoms): 918 to 4,408 s each on 16 vCPUs (AMD EPYC).", "HSE06 levels in VASP, 4 runs (98 to 101 atoms): 261 to 571 s each on 16 vCPUs (AMD EPYC).", "r²SCAN optical spectrum in VASP, 4 runs (98 to 101 atoms): 551 to 1,232 s each on 16 vCPUs (AMD EPYC, Intel Xeon)."]}